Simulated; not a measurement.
{"material": "amorphous Ta₄₄Hf₃₂Y₂₄ oxide", "nominal_atomic_percent": {"Hf": 10.32, "O": 67.74, "Ta": 14.19, "Y": 7.74}, "how_its_cells_were_made": "The learned potential PET-MAD-S 1.6 cooled 6 melts of about 100 atoms (starting temperature 4300 to 4500 K) at 95 to 99 K/ps, with its pressure corrected to DFT's, to 45% of their starting temperature, and then to 300 K in a few ps. VASP, in r²SCAN+rVV10 without spin, then relaxed each glass's atoms and volume at 0 K. Springs kept the hot anions from pairing. So fast a quench leaves more disorder than a real glass has, and the composition may really crystallise or unmix.", "cell": "Number 6 of 6. One cell's values scatter about the glass's.", "atoms_in_the_cell": {"Hf": 10, "O": 67, "Ta": 14, "Y": 8}, "structure": {"method": "A learned potential's quench, last relaxed in r²SCAN+rVV10 by our DFT code.", "cubic_cell_side_angstrom": 10.761, "positions_angstrom": {"Hf": [[10.54, 8.9, 2.07], [5.8, 5.03, 0.6], [9.94, 2.14, 5.32], [1.3, 8.63, 9.88], [7.41, 7.68, 10.65], [7.67, 3.3, 2.92], [4.42, 6.93, 8.83], [8.84, 5.4, 5.66], [7.77, 2.78, 9.92], [0.68, 3.01, 9.48]], "O": [[10.36, 9.15, 4.22], [5.76, 3.18, 3.93], [5.49, 2.8, 7.12], [2.81, 2.65, 1.87], [5.21, 6.61, 4.22], [5.02, 2.12, 10.03], [6.0, 0.11, 8.3], [2.26, 7.33, 4.21], [0.2, 1.28, 8.6], [2.77, 7.16, 9.88], [0.57, 7.14, 8.52], [4.46, 10.76, 1.49], [8.94, 6.15, 7.67], [6.55, 9.55, 0.31], [4.42, 4.76, 2.08], [2.72, 2.91, 9.05], [3.1, 0.3, 7.79], [5.32, 0.11, 5.96], [9.25, 6.34, 10.52], [9.72, 6.93, 2.79], [3.71, 1.29, 3.86], [8.23, 9.6, 7.03], [7.57, 9.62, 3.84], [6.42, 4.2, 9.48], [5.3, 7.12, 0.13], [1.8, 10.07, 5.65], [6.56, 6.86, 8.88], [0.08, 5.98, 5.79], [5.56, 8.64, 2.51], [7.88, 0.96, 5.46], [7.23, 6.19, 1.39], [0.73, 4.96, 10.42], [8.36, 0.92, 10.66], [0.74, 7.4, 0.9], [8.44, 8.42, 9.07], [5.85, 8.36, 6.88], [2.79, 9.82, 10.6], [3.37, 7.78, 1.67], [4.76, 9.01, 9.33], [7.0, 1.12, 2.4], [1.06, 4.98, 2.19], [4.1, 4.93, 10.16], [0.87, 1.3, 3.97], [0.53, 4.41, 7.83], [0.24, 3.79, 4.53], [9.43, 3.7, 9.53], [8.86, 3.53, 6.21], [10.53, 9.58, 10.71], [10.21, 0.29, 6.2], [9.19, 2.24, 3.5], [3.05, 3.94, 4.69], [3.36, 8.21, 7.41], [6.97, 5.96, 6.32], [4.56, 5.19, 7.73], [9.36, 4.1, 1.75], [3.82, 9.49, 4.26], [0.91, 2.01, 0.36], [8.47, 8.64, 1.5], [0.73, 9.61, 8.1], [2.58, 5.75, 6.33], [1.25, 2.32, 6.42], [1.61, 9.86, 2.45], [6.95, 3.39, 1.05], [7.84, 5.07, 3.92], [9.67, 0.03, 2.15], [8.48, 7.75, 5.47], [7.99, 1.68, 8.21]], "Ta": [[2.2, 0.02, 3.93], [1.29, 0.5, 7.17], [4.6, 9.78, 7.51], [1.3, 4.46, 6.0], [10.25, 5.73, 8.96], [7.54, 7.69, 7.39], [10.25, 5.75, 1.46], [4.55, 3.5, 8.84], [8.88, 9.73, 5.2], [6.64, 1.26, 6.92], [3.93, 3.2, 3.27], [4.56, 9.08, 0.61], [7.98, 10.63, 1.42], [3.89, 7.77, 3.51]], "Y": [[0.41, 2.8, 2.37], [3.11, 1.25, 0.14], [7.35, 7.34, 3.29], [9.35, 10.46, 8.89], [2.57, 5.82, 0.83], [1.49, 7.72, 6.26], [5.58, 10.71, 3.67], [5.2, 4.96, 5.71]]}}, "density": {"method": "The volume that VASP's r²SCAN+rVV10 gave after the learned potential's quench.", "known_error": "It was 4% from the measured density (root mean square) in 45 oxide glasses and dense films.", "g_per_cm3": 8.13}, "thermal_conductivity": {"method": "Calculated by the harmonic theory of Allen and Feldman, in r²SCAN+rVV10 without spin, by our plane-wave PAW DFT code. That relaxed the cell's atoms again at its volume, to 0.003 eV/Å, and found its force constants by perturbation theory, at 500 eV and Γ. They were interpolated to 4×4×4 wavevectors, with the long-ranged forces of the Born charges. A mode's diffusivity sums its couplings to the others by the heat flux, and we gave that sum's delta function a Gaussian's standard deviation of 1.1 meV, which is four spacings of the lower half of the modes. The modes have Bose–Einstein statistics, and the structure is frozen at every temperature. Anharmonicity, the long free paths of sound waves, any electrons' heat and a film's interfaces are left out.", "known_error": "It usually reads low, and it failed its check on films. For about 55 bulk oxide glasses at room temperature, it gave a median 0.8 of the measured value, and 0.65 to 1.1 for eight in ten. About a quarter of those were measured as diffusivities, which we multiplied by our own heat capacities. For 19 oxide and nitride films the median was 0.8 too, but that range was 0.5 to 1.6, and it predicted the changes between one laboratory's films no better than assuming none. In–Zn and In–Ga–Zn oxides read 0.45 to 0.75, and no oxide of Hf or Zr could be checked. Other temperatures are nearly unchecked, and the cold values can be much lower still, as Si₃N₄'s was at 100 K.", "cautions": ["Some of these results are doubtful; see the notes after them."], "at_300_k_w_per_m_k": 0.835, "along_x_y_and_z_at_300_k_w_per_m_k": [0.848, 0.848, 0.808], "by_temperature_w_per_m_k": {"100 K": 0.422, "150 K": 0.578, "200 K": 0.692, "250 K": 0.775, "300 K": 0.835, "400 K": 0.91, "500 K": 0.953, "600 K": 0.978}, "notes_on_the_results": {"cautions": ["In this cell, some interpolated modes away from Γ are imaginary, and are left out."]}}, "dielectric_response": {"method": "Perturbation theory in r²SCAN+rVV10 by our DFT code, on a shifted 2×2×2 mesh, with the ions' part from the harmonic modes at Γ. One soft mode can dominate that part in a cell.", "known_error": "These weren't themselves checked against measurements. In 356 oxide cells both constants were a median 2% above those of a method in VASP, whose static constant erred by about 25% against measured oxides. That one was 1.6 to 1.8 times too high for five of nine films with much La or Zr, and only 0.4 to 0.6 of the four highest measured constants, those of Nb₂O₅, SrTa₂O₆, LaLuO₃ and a bismuth borate.", "electronic_dielectric_constant": 4.42, "static_dielectric_constant": 20.2, "mean_born_charges_e": {"Hf": 5.09, "O": -2.46, "Ta": 5.8, "Y": 4.06}}, "run_times": ["r²SCAN+rVV10 relaxation, perturbation theory with a field and Allen–Feldman sums in our DFT code (99 atoms): 647 s on 16 vCPUs (AMD EPYC)."]}